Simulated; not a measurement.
{"formula": "KAmHP3O10", "space_group": "P-1", "property": "relaxed structure and formation energy", "method": {"name": "r²SCAN", "program": "dft", "known_error": "On compounds of Pa to Cm in our tests, with or without rVV10, it missed over 50 measured formation enthalpies by 0.07 to 0.08 eV per atom and 147 volumes by 2.2% on average."}, "notes": ["DFT took every step of the relaxation. No distortion of lower symmetry was looked for, except any that an order of spins or orbitals brings, so the crystal may be unstable against one.", "The values with spin–orbit coupling rest on a further run, with no atom moved and the spins started along c. All the others leave it out. With Pa to Cm we haven't tested the coupling's effect on the formation energy against measurement, and it can differ much between functionals and between programs.", "The hull is built from a list of measured and predicted phases of these elements, in the same method. Most of those were relaxed by a learned potential and then loosely by DFT, which in a few left the potential's cell as it was.", "In our tests the cohesive energies of Th to Cm missed by up to 1 eV per atom.", "The density takes Am's mass number as 243.", "A label such as P1 counts that element's sites, in the structure's order.", "Our list of phases has no other structure of this formula, so none was compared.", "Nearly all the compounds of Am from which the hull is built are copies of like elements' compounds, so a missing competing phase is likelier than usual.", "A partly filled 5f shell has several states in r²SCAN, and a calculation can end in one that is up to 0.1 eV per atom above the lowest, with another gap and another ranking of the magnetic orders. In our tests against measurement, r²SCAN bound trivalent americium too weakly, by about 0.8 eV for each Am atom, and tetravalent by 0.4. So it can make americium divalent where it really isn't.", "The moments on americium are the spins alone, without the orbital moment. In trivalent americium, the usual kind, the orbital moment cancels the spin, so americium may really have no moment.", "Americium has no stable isotope, so this crystal is radioactive.", "Its two gaps alone don't show whether spin–orbit coupling has inverted the bands.", "With spin–orbit coupling a gap in r²SCAN is usually too narrow, unless the bands are inverted, so it needn't be nearer the real one than the gap without.", "r²SCAN can choose the wrong magnetic order, or give one to a crystal that really has none."], "caution": "Some of these results are doubtful; see the notes after them.", "structure": {"cell": {"a": 7.009, "b": 7.829, "c": 8.57, "alpha": 73.45, "beta": 73.49, "gamma": 82.84}, "sites": [["K", "2i", 0.2086, 0.2222, 0.0381], ["Am", "2i", 0.2209, 0.1321, 0.5146], ["H", "2i", 0.3145, 0.6961, 0.0797], ["P", "2i", 0.1487, 0.54, 0.6399], ["P", "2i", 0.3293, 0.7292, 0.8158], ["P", "2i", 0.3324, 0.8069, 0.3404], ["O", "2i", 0.0399, 0.3478, 0.3328], ["O", "2i", 0.1396, 0.9255, 0.3676], ["O", "2i", 0.1368, 0.3423, 0.6779], ["O", "2i", 0.1947, 0.888, 0.7631], ["O", "2i", 0.2579, 0.6412, 0.0094], ["O", "2i", 0.2766, 0.6038, 0.4492], ["O", "2i", 0.2857, 0.5667, 0.7504], ["O", "2i", 0.4189, 0.7972, 0.1624], ["O", "2i", 0.4509, 0.2451, 0.2413], ["O", "2i", 0.4671, 0.8654, 0.425]], "relaxed_in": "r²SCAN", "before_relaxation": {"source": "a guess, made by putting other elements into another crystal's structure, with its cell estimated from like compounds, by learned potentials and a fit to DFT's volumes", "space_group": "P-1", "cell": {"a": 6.986, "b": 7.763, "c": 8.622, "alpha": 73.81, "beta": 73.62, "gamma": 82.58}, "sites": [["K", "2i", 0.2113, 0.215, 0.0359], ["Am", "2i", 0.227, 0.1306, 0.5108], ["H", "2i", 0.3114, 0.6995, 0.0787], ["P", "2i", 0.1447, 0.5392, 0.6389], ["P", "2i", 0.3268, 0.7306, 0.8138], ["P", "2i", 0.3276, 0.8078, 0.3425], ["O", "2i", 0.0446, 0.3466, 0.3365], ["O", "2i", 0.1341, 0.9277, 0.3727], ["O", "2i", 0.1358, 0.34, 0.6736], ["O", "2i", 0.1948, 0.8932, 0.7591], ["O", "2i", 0.2541, 0.6458, 0.0066], ["O", "2i", 0.2771, 0.6034, 0.4503], ["O", "2i", 0.2785, 0.5646, 0.7528], ["O", "2i", 0.4107, 0.7979, 0.1646], ["O", "2i", 0.4519, 0.2488, 0.2442], ["O", "2i", 0.4658, 0.8702, 0.4226]]}}, "values": {"formation_energy_eV_per_atom": -2.504, "energy_above_hull_meV_per_atom": 0, "cohesive_energy_eV_per_atom": 5.26, "band_gap_eV": 0.75, "gap_is_direct": false, "least_direct_gap_eV": 0.77, "density_g_per_cm3": 4.12, "volume_Å3_per_atom": 13.49, "magnetic_order": "ferromagnetic", "kind_of_order_is_decided_in_this_method": false, "net_moment_μB_per_formula_unit": 6.0, "formation_energy_with_spin_orbit_eV_per_atom": -2.511, "band_gap_with_spin_orbit_eV": 0.44, "dimensions_of_bonding": 3, "is_polar": false, "nearest_neighbours_Å": {"H–O": 1.01, "P–O": 1.49, "Am–O": 2.37, "K–O": 2.7}, "neighbours": {"K": "10 O at 2.70 to 3.47 Å [2 more O at 3.84 to 3.90 Å]", "Am": "8 O at 2.37 to 2.68 Å", "H": "1 O at 1.01 Å, facing 1 O at 1.56 Å (O–H···O 172°)", "P1, P2 and P3": "4 O at 1.49 to 1.63 Å", "O1, O3, O4 and O9": "1 P at 1.49 to 1.51 Å, 1 Am at 2.37 to 2.45 Å and 1 K at 2.81 to 3.13 Å", "O2": "1 P at 1.54 Å, 2 Am at 2.49 and 2.52 Å and 1 K at 3.06 Å", "O5": "1 H at 1.01 Å, 1 P at 1.56 Å and 2 K at 3.27 and 3.41 Å", "O6": "2 P at 1.59 and 1.63 Å (127° apart)", "O7": "2 P at 1.59 and 1.62 Å (136° apart) and 1 K at 3.08 Å", "O8": "1 P at 1.49 Å and 2 K at 2.70 and 3.47 Å", "O10": "1 P at 1.52 Å and 2 Am at 2.39 and 2.68 Å"}, "shortest_distances_of_other_pairs_Å": {"K–P": 3.63, "K–Am": 3.97}, "lowest_mixture_of_other_formulas": [{"formula": "KAmP4O12", "space_group": "C2/c", "share_of_atoms": 0.562, "formation_energy_eV_per_atom": -2.567, "structure_is_by_analogy": true}, {"formula": "KH2PO4", "space_group": "Fdd2", "share_of_atoms": 0.25, "formation_energy_eV_per_atom": -1.964, "structure_is_from": "the Materials Project"}, {"formula": "AmPO4", "space_group": "P2_1/c", "share_of_atoms": 0.188, "formation_energy_eV_per_atom": -2.998, "structure_is_by_analogy": true}], "energy_above_that_mixture_meV_per_atom": -7}, "notes_on_the_results": {"notes": ["Through its 8 O, Am shares edges with 2 Am and 1 P, and corners with 6 P. Through its 4 O, P1 shares corners with 2 Am and 2 P (P–O–P 127 to 136°). Through its 4 O, P2 shares corners with 2 Am and 1 P (P–O–P 136°). Through its 4 O, P3 shares an edge with 1 Am, and corners with 2 Am and 1 P (P–O–P 127°). That count leaves out K.", "The formation energy is relative to bcc K, distorted double hcp Am (antiferromagnetic in r²SCAN, unlike the real metal), H₂ molecules, black P (measured enthalpies usually start from red P or else from white P, which lies higher) and O₂ molecules.", "The relaxed crystal is itself among the listed phases, one built by analogy with a form of KSmHP₃O₁₀.", "The magnetic order is undecided, since the lowest states are too close to rank with confidence.", "The magnetic order is in doubt, since the runs that ranked the orders may have filled the orbitals differently.", "The band gap is indirect, from the zone-boundary point k = (0.5, 0, 0) to Γ. Both edges of the gap belong to the majority spin. The least direct gap within one spin lies at Γ. r²SCAN puts the filled 5f levels of americium too high and the empty ones too low, so the real gap may be much wider than r²SCAN's, as it was by 1.5 to 2 eV in our tests of three dioxides. Here k is in the reciprocal axes of the conventional cell."]}, "run_times": {"relaxation_and_ground_state": ["r²SCAN single point, 22 runs (spin-polarised): from 53 s (32 atoms, 48 k-points, light settings) to 32 min (64 atoms, 24 k-points, light settings) on 16 vCPUs, summing to 2.7 h.", "r²SCAN single point, 7 runs (64 atoms, spin-polarised): from 5.1 min (30 k-points, light settings) to 17 min (48 k-points) on 32 vCPUs (Intel Xeon), summing to 94 min.", "r²SCAN relaxation, with its SCF unconverged, 3 runs (spin-polarised): from 2.3 min (64 atoms, 24 k-points) to 5.4 min (64 atoms, 3×3×3 k-mesh) on 16 vCPUs, summing to 11 min.", "r²SCAN relaxation, 3 runs (spin-polarised): from 8.5 min (64 atoms, 3×3×3 k-mesh, 2 steps) to 13 min (32 atoms, 45 k-points, 12 steps) on 32 vCPUs (Intel Xeon), summing to 30 min.", "r²SCAN single point, with its SCF unconverged, 3 runs (64 atoms, spin-polarised): from 8.4 min (30 k-points, light settings) to 14 min (48 k-points) on 16 vCPUs (Intel Xeon), summing to 36 min.", "r²SCAN single point with band energies, 3 runs (32 atoms, spin-polarised): from 6.0 min (36 k-points, bands at 19 k-points) to 51 min (100 k-points, bands at 54 k-points) on 16 vCPUs (Intel Xeon), summing to 76 min.", "r²SCAN+SOC single point with band energies, 2 runs (32 atoms, 36 k-points): 33 min (bands at 19 k-points) and 1.8 h (with a search for the band edges over many further k-points) on 16 vCPUs (Intel Xeon).", "Together these used 180 vCPU-hours."]}}